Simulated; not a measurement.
{"formula": "K5CmO5", "space_group": "C2/m", "property": "effective masses", "method": {"name": "r²SCAN without spin–orbit coupling or phonons, as the bare bands' conductivity masses, averaged over each edge's carriers at 300 K", "program": "The DFT code and BoltzTraP2 26.3.1", "known_error": "We have no test on magnets or on bands as narrow as its electrons', whose masses depend strongly on the functional, and whose real carriers often hop as small polarons."}, "notes": ["A carrier's mass is the harmonic mean over directions.", "The distance to the next band is the least at one k-point, among the states within 0.1 eV of the edge.", "The masses are averaged over magnetic domains.", "The moments are held in their order, which a real crystal may have lost at 300 K. Another order, even of nearly the same energy, can halve or double a heavy mass.", "Values are capped at 50 mₑ. A heavier mass is only rough, and the interpolation's noise can make it far too light.", "In reality an actinide's 5f bands are much changed by spin–orbit coupling and by correlation, which are left out, so the figures for any edge that is made of them are only a rough guide.", "The remaining notes are on the crystal's structure and ground state.", "Nearly all the compounds of Cm from which the hull is built are copies of like elements' compounds, so a missing competing phase is likelier than usual.", "A partly filled 5f shell has several states in r²SCAN, and a calculation can end in one that is up to 0.1 eV per atom above the lowest, with another gap and another ranking of the magnetic orders.", "The ground state's moments on curium are the spins alone, without the orbital moments that spin–orbit coupling brings. The real moments on curium, and their order, may be quite different, or they may vanish.", "r²SCAN puts the filled 5f levels of curium too high and the empty ones too low, so the real gap may be much wider than r²SCAN's, as it was by 1.5 to 2 eV in our tests of three dioxides.", "r²SCAN can choose the wrong magnetic order, or give one to a crystal that really has none."], "caution": "Some of these results are doubtful; see the notes after them.", "structure": {"cell": {"a": 12.085, "b": 5.108, "c": 7.242, "beta": 109.86}, "sites": [["K", "2a", 0, 0, 0], ["K", "4i", 0.3066, 0, 0.1934], ["K", "4i", 0.3304, 0, 0.6573], ["Cm", "2c", 0, 0, 0.5], ["O", "2d", 0, 0.5, 0.5], ["O", "4i", 0.1274, 0, 0.3649], ["O", "4i", 0.1343, 0, 0.7803]], "relaxed_in": "r²SCAN", "starting_structure": "a guess, made by putting other elements into a known structure and scaling its cell"}, "values": {"electron_mass_mₑ": 5.5, "electron_masses_by_direction_mₑ": {"at 23° from [101]": 2.3, "along b": 13, "at 6° from [10−1]": 31}, "electron_density_of_states_mass_mₑ": 6.7, "effective_density_of_conduction_states_at_300_K_per_cm3": 4.3e+20, "distance_to_the_next_conduction_band_of_its_spin_eV": 0.14, "hole_mass_mₑ": 1.2, "hole_masses_by_direction_mₑ": {"along b": 0.4, "at 26° from [101]": "over 50", "at 4° from [10−1]": "over 50"}, "hole_density_of_states_mass_mₑ": 7.9, "effective_density_of_valence_states_at_300_K_per_cm3": 5.6e+20, "distance_to_the_next_valence_band_of_its_spin_eV": 0.29}, "ground_state": {"method": "r²SCAN", "program": "dft", "energy_above_hull_meV_per_atom": 0, "magnetic_order": "antiferromagnetic"}, "notes_on_the_results": {"notes": ["Holes: 0.40 mₑ along b, 320 at 26° from [101] and 5600 at 4° from [10−1], with a harmonic mean of 1.19. Their density-of-states mass, with all bands and valleys, is 7.92 mₑ. At the edge's own wavevector, the next band of its spin lies 0.47 eV lower. Among the states within 0.1 eV of the edge, that vertical distance falls to about 0.29 eV.", "The gap of these bands, 0.69 eV, is well under HSE06's, 1.57, so their edges may be other states than the real ones, or have other shapes.", "The magnetic cell is twice as large as the crystal's primitive cell. That folds the bands, so the next band can be the same one, brought from another wavevector."]}, "run_times": {"this_property": ["r²SCAN single point with band energies, 5 runs (22 atoms, 120 k-points, spin-polarised): from 1.8 min (bands at 71 k-points) to 3.6 min (bands at 295 k-points) on 16 vCPUs (Intel Xeon), summing to 15 min.", "BoltzTraP2, band interpolation and Boltzmann transport (22 atoms, 12 bands, 596 irreducible k-points): 8 s on 4 vCPUs (AMD EPYC).", "Together these used 4.0 vCPU-hours."]}}